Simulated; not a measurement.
{"formula": "C3H7NO2S", "space_group": "P2_12_12_1", "property": "orbital make-up of the electronic states", "method": {"name": "r²SCAN+rVV10, with Löwdin's projections of the states", "program": "our DFT code", "known_error": "In our tests on 61 crystals, our DFT code and VASP agreed within 0.05 eV on a centre and 1 point on a share nine times in ten, but another choice of orbitals often changes a share by 10 to 60% of itself, and typically moves a centre by 0.1 eV, or by 0.3 for an early metal's d and 0.7 for a metal's p."}, "notes": ["Our DFT code projects the states on free atoms' orbitals, made orthogonal by Löwdin's method, and our own script averages over energy, so counts and shares are approximate.", "A shell's centre is the mean energy of the middle 80% of its filled states, over all its element's atoms, and its marks are the means around their 10% and 90% points. Its count includes its share of the bonds, so a formally empty shell has one too.", "What a shell has below the lowest energy that is counted, as in the 2s bands of N, O and F, is left out, so its count can be short.", "Energies are from the valence-band top, and states are counted down to −12 eV. A shell may have gaps between its marks, so its centre is a mean and needn't be a level. Weight in a distant band can pull a mark far out, and the centre too.", "The shares of the highest filled and the lowest empty state are means over any states that are degenerate with them. Those within 0.3 eV can differ, since a flatter band nearby can outweigh that state.", "The rest of the states lies in shells that aren't named, such as most elements' outer s, or in no orbital, as between the atoms.", "The remaining notes are on the crystal's structure and ground state.", "In a crystal of molecules, the gap in r²SCAN+rVV10 was typically 35 to 45% narrower than by G₀W₀ in our tests."], "structure": {"cell": {"a": 5.388, "b": 8.068, "c": 11.86}, "sites": [["C", "4a", 0.109, 0.1153, 0.1808], ["C", "4a", 0.1733, 0.5957, 0.3227], ["C", "4a", 0.2489, 0.4376, 0.3837], ["H", "4a", 0.0146, 0.2642, 0.8697], ["H", "4a", 0.0505, 0.5626, 0.8965], ["H", "4a", 0.1002, 0.8306, 0.0143], ["H", "4a", 0.2043, 0.3305, 0.3318], ["H", "4a", 0.2436, 0.5882, 0.2365], ["H", "4a", 0.2333, 0.85, 0.3359], ["H", "4a", 0.2504, 0.7508, 0.4606], ["O", "4a", 0.2015, 0.2291, 0.121], ["O", "4a", 0.2278, 0.0169, 0.2415], ["N", "4a", 0.2095, 0.2578, 0.876], ["S", "4a", 0.1052, 0.4115, 0.522]], "relaxed_in": "r²SCAN+rVV10", "starting_structure": "a measured one from the Crystallography Open Database"}, "values": {"filled_shells": {"C 2p": {"electrons_per_atom": 2.5, "centre_eV": -5.22, "lower_mark_eV": -8.8, "upper_mark_eV": -2.3}, "H 1s": {"electrons_per_atom": 0.6, "centre_eV": -5.93, "lower_mark_eV": -9.5, "upper_mark_eV": -2.8}, "O 2p": {"electrons_per_atom": 4.7, "centre_eV": -2.59, "lower_mark_eV": -6.7, "upper_mark_eV": -0.4}, "N 2p": {"electrons_per_atom": 3.9, "centre_eV": -6.94, "lower_mark_eV": -8.6, "upper_mark_eV": -3.7}, "S 3p": {"electrons_per_atom": 4.3, "centre_eV": -2.04, "lower_mark_eV": -5.7, "upper_mark_eV": -0.1}}, "shares_within_0.3_eV_of_the_valence_band_top_percent": {"S 3p": 69, "O 2p": 19, "C 2p": 6, "H 1s": 2, "N 2p": 1, "the rest": 2}, "shares_within_0.3_eV_of_the_conduction_band_bottom_percent": {"C 2p": 31, "O 2p": 17, "H 1s": 15, "S 3p": 12, "N 2p": 1, "the rest": 24}, "shares_of_the_highest_filled_state_percent": {"S 3p": 65, "O 2p": 19, "C 2p": 10, "H 1s": 2, "N 2p": 1, "the rest": 2}, "shares_of_the_lowest_empty_state_percent": {"C 2p": 38, "O 2p": 19, "S 3p": 9, "H 1s": 8, "N 2p": 1, "the rest": 25}}, "ground_state": {"method": "r²SCAN+rVV10", "program": "our DFT code", "energy_above_hull_meV_per_atom": 119, "magnetic_order": "none"}, "run_times": {"this_property": ["Our DFT code, r²SCAN+rVV10 single point with density of states (56 atoms, 45 k-points, 385-point k-mesh for the density of states): 94 s on 16 vCPUs (AMD EPYC)."]}}